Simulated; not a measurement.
{"series": "HF* → F* + H* on CsCl-type RuSi(110)", "what_changes": "the layer that covers the face", "about": "These values are gathered from the members' own records, and the series may have further members that aren't given here. A pair of members is compared in the methods that have both. The methods disagree on it if two put it in opposite orders, each by more than any stated margin, and it's otherwise too close to tell if one is within that margin. Signs are counted likewise. A percentage is null where the mean size is within the margin. Agreement between methods doesn't show that they're right.", "quantities": [{"quantity": "the top above the free molecule, in eV", "methods_and_checks": ["Plane-wave PAW DFT. rev-vdW-DF2 made the structures and vibrations, from starts that learned potentials proposed, and r²SCAN+rVV10, optB88-vdW and RPBE are single points on those structures. optB88-vdW is close kin to rev-vdW-DF2, so their agreement shows little. RPBE has no dispersion, so it binds large fragments too weakly, to the slab and to each other. A star marks what is adsorbed. Energies are electronic, with no zero-point energy unless they say so. PET-MAD ran with D3 dispersion. A covered cell keeps its whole layer, and no barrier to getting through that is counted. Against 15 barriers of small molecules on Ru, Rh, Ir and NiAl, derived from measurements (three are those of functionals that match molecular beams, one of them RPBE), the mean absolute error was 0.41 eV (46% of the mean size) in rev-vdW-DF2, 0.50 (55%) in r²SCAN+rVV10, 0.35 (39%) in optB88-vdW and 0.16 (18%) in RPBE. On average rev-vdW-DF2 put the 7 from the gas 0.56 eV (77%) too low, the 5 splittings on the surface 0.29 eV (31%) too low and the 3 recombinations 0.28 eV (22%) too high. In rev-vdW-DF2, 29 differences between them of over 0.2 eV (0.87 on average) were 58% off, and 86% had the right sign. So rev-vdW-DF2 missed our pass mark (0.2 eV and 25%, with differences under 50% off and 85% right in sign). RPBE met it. Trends between faces are barely tested. No measured case had a halogen, a precursor or a large ligand, or was on Mo or a silicide. That check is of clean faces. Among spectators only two values were checked, water's binding among O on Ru and CO's barrier to burning among O on Rh (with 0.44 of a layer, against the measured 0.5), and the mean absolute error was 0.18 eV (20% of the mean size) in rev-vdW-DF2, 0.33 (37%) in r²SCAN+rVV10, 0.18 (21%) in optB88-vdW and 0.27 (30%) in RPBE. These are too few for a pass."], "members": [{"member": "none", "rev-vdW-DF2": 0.39, "r²SCAN+rVV10": 0.46, "optB88-vdW": 0.35, "RPBE": 0.72}, {"member": "F*, 10 in the cell, or 10.3 a nm²", "note": "Its own record lists doubts. ", "rev-vdW-DF2": 0.36, "r²SCAN+rVV10": 0.21, "optB88-vdW": 0.39, "RPBE": 0.96}, {"member": "F*, 14 in the cell, or 14.4 a nm²", "note": "Its own record lists doubts. ", "rev-vdW-DF2": 1.19, "r²SCAN+rVV10": 1.05, "optB88-vdW": 1.25, "RPBE": 1.82}], "agreement": {"margin": 0.05, "all methods but RPBE": {"on_each_member's_sign": {"agree": 3, "disagree": 0}, "on_each_pair's_order": {"agree": 2, "disagree": 0, "too_close_to_tell": 1}}, "all methods": {"on_each_member's_sign": {"agree": 3, "disagree": 0}, "on_each_pair's_order": {"agree": 2, "disagree": 1}}, "r²SCAN+rVV10 against rev-vdW-DF2": {"on_each_member's_sign": {"agree": 3, "disagree": 0}, "on_each_pair's_order": {"agree": 2, "disagree": 0, "too_close_to_tell": 1}, "mean_difference": -0.0733, "mean_absolute_difference_as_percent_of_the_mean_size": 18.6, "mean_absolute_difference_in_changes_between_members_as_percent_of_their_mean_size": 26.5}, "optB88-vdW against rev-vdW-DF2": {"on_each_member's_sign": {"agree": 3, "disagree": 0}, "on_each_pair's_order": {"agree": 2, "disagree": 0, "too_close_to_tell": 1}, "mean_difference": 0.0167, "mean_absolute_difference_as_percent_of_the_mean_size": 6.7, "mean_absolute_difference_in_changes_between_members_as_percent_of_their_mean_size": 12.0}, "RPBE against rev-vdW-DF2": {"on_each_member's_sign": {"agree": 3, "disagree": 0}, "on_each_pair's_order": {"agree": 2, "disagree": 0, "too_close_to_tell": 1}, "mean_difference": 0.52, "mean_absolute_difference_as_percent_of_the_mean_size": 80.4, "mean_absolute_difference_in_changes_between_members_as_percent_of_their_mean_size": 36.1}}}]}